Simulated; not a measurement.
{"formula": "Hf3Zr4Ti", "space_group": "Pmm2", "property": "orbital make-up of the electronic states", "method": {"name": "r²SCAN, with Löwdin's projections of the states", "program": "our DFT code", "known_error": "In our tests on 61 crystals, our DFT code and VASP agreed within 0.05 eV on a centre and 1 point on a share nine times in ten, but another choice of orbitals often changes a share by 10 to 60% of itself, and typically moves a centre by 0.1 eV, or by 0.3 for an early metal's d and 0.7 for a metal's p."}, "notes": ["Our DFT code projects the states on free atoms' orbitals, made orthogonal by Löwdin's method, and our own script averages over energy, so counts and shares are approximate.", "A shell's centre is the mean energy of the middle 80% of its filled states, over all its element's atoms, and its marks are the means around their 10% and 90% points. Its count includes its share of the bonds, so a formally empty shell has one too.", "Energies are from the Fermi level, and states are counted down to −17 eV. A shell may have gaps between its marks, so its centre is a mean and needn't be a level. Weight in a distant band can pull a mark far out, and the centre too.", "Densities of states are of both spins, and are converged to about 5%, except beside narrow peaks and in dips. Those at the Fermi level are averaged over about 0.1 eV, so beside a steep edge they take in its tail.", "The rest of the states lies in shells that aren't named, such as most elements' outer s, or in no orbital, as between the atoms. Most metals' empty p shells aren't projected on, so their neighbours' counts and shares take in part of that weight.", "These states are calculated without spin–orbit coupling, which would split Hf 5d."], "caution": "The crystal's structure or ground state is in some doubt; see the notes after the results.", "values": {"filled_shells": {"Hf 5d": {"electrons_per_atom": 3.2, "centre_eV": -1.53, "lower_mark_eV": -2.9, "upper_mark_eV": -0.3}, "Zr 4d": {"electrons_per_atom": 3.0, "centre_eV": -1.52, "lower_mark_eV": -3.0, "upper_mark_eV": -0.4}, "Ti 3d": {"electrons_per_atom": 2.9, "centre_eV": -1.18, "lower_mark_eV": -2.5, "upper_mark_eV": -0.3}}, "states_at_the_fermi_level_per_eV_per_atom": 1.08, "mean_states_per_eV_per_atom_in_ranges_from_the_fermi_level": {"−1.5 to 0 eV": 1.2, "−0.3 to 0 eV": 0.97, "0 to 0.3 eV": 1.08, "0 to 1.5 eV": 1.41}, "shares_at_the_fermi_level_percent": {"Zr 4d": 44, "Hf 5d": 30, "Ti 3d": 13, "the rest": 12}, "states_at_the_fermi_level_per_eV_per_atom_of_its_element": {"Hf 5d": 0.87, "Zr 4d": 0.95, "Ti 3d": 1.16}}, "structure": {"cell": {"a": 3.135, "b": 4.911, "c": 11.576}, "sites": [["Hf", "1a", 0, 0, 0], ["Hf", "1b", 0, 0.5, 0.1346], ["Hf", "1c", 0.5, 0, 0.5065], ["Zr", "1a", 0, 0, 0.7415], ["Zr", "1b", 0, 0.5, 0.3955], ["Zr", "1c", 0.5, 0, 0.2473], ["Zr", "1d", 0.5, 0.5, 0.8851], ["Ti", "1d", 0.5, 0.5, 0.6332]], "relaxed_in": "r²SCAN", "starting_structure": "a calculated one from the Alexandria database"}, "ground_state": {"method": "r²SCAN", "program": "our DFT code", "energy_above_hull_meV_per_atom": 92, "magnetic_order": "ferromagnetic", "kind_of_order_is_decided_in_this_method": false}, "notes_on_the_results": {"notes": ["Within 1.5 eV of the Fermi level the density of states, per eV and atom and averaged over about 0.1 eV, is highest (1.98) at +1.00 eV. Within 1.5 eV of the Fermi level it is lowest (0.91) at the lower end of that range.", "The remaining notes are on the crystal's structure and ground state.", "The magnetic order is undecided, since the lowest states are too close to rank with confidence. DFT often gives a metal weak moments that the real one lacks, so this one's may not be real."]}, "run_times": {"this_property": ["Our DFT code, r²SCAN single point with density of states (8 atoms, 231 k-points, 1,764-point k-mesh for the density of states, spin-polarised): 99 s on 16 vCPUs (AMD EPYC)."]}}